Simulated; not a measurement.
{"formula": "Zr2Ag3Au2", "space_group": "Cmmm", "property": "electric field gradients and quadrupole couplings", "method": {"name": "r²SCAN", "program": "dft", "known_error": "These runs use's own PAW data, which differ from the ground state's."}, "notes": ["The gradients are for atoms at rest. Vzz is the tensor's principal value of largest size. A coupling is the size of eQVzz/h, for the isotope's tabulated quadrupole moment Q (Stone, IAEA, INDC(NDS)-0833, 2021). A site's number counts its element's sites in the structure's order.", "Spin–orbit coupling is left out, which can move the gradients at and beside Au. In our tests it moved some heavy elements' by next to nothing, and Bi's in Bi₂Se₃ by over half."], "caution": "Some of these results are doubtful; see the notes after them.", "structure": {"cell": {"a": 4.503, "b": 19.918, "c": 2.909}, "sites": [["Zr", "4i", 0, 0.1533, 0], ["Ag", "2a", 0, 0, 0], ["Ag", "4j", 0, 0.4311, 0.5], ["Au", "4j", 0, 0.2901, 0.5]], "relaxed_in": "r²SCAN", "starting_structure": "a calculated one from the Alexandria database"}, "values": {"sites": {"Zr": {"Vzz_1e21_V_per_m2": 4.26, "asymmetry": 0.88, "isotope": "91Zr", "quadrupole_coupling_size_MHz": 18.1, "highest_NQR_line_MHz": 4.89}, "Ag1": {"Vzz_1e21_V_per_m2": 3.08, "asymmetry": 0.24}, "Ag2": {"Vzz_1e21_V_per_m2": -4.15, "asymmetry": 0.16}, "Au": {"Vzz_1e21_V_per_m2": 20.2, "asymmetry": 0.18, "Vzz_axis": "along c (towards a neighbouring Au)", "isotope": "197Au", "quadrupole_coupling_size_MHz": 268, "highest_NQR_line_MHz": 135}}}, "ground_state": {"method": "r²SCAN", "program": "dft", "energy_above_hull_meV_per_atom": 96, "magnetic_order": "none"}, "notes_on_the_results": {"notes": ["By Löwdin's projections in the DFT code, Au's d orbitals hold 9.57 electrons, and dxy + dx²−y² − (dxz + dyz)/2 − dz² is −0.04, with z along the axis of Vzz. These counts move charge from anions to cations, so they compare only between sites with like neighbours, and to about 0.03 electron. A positive imbalance makes Vzz more positive, but uneven p orbitals, which aren't counted, often outweigh it.", "The gradient at Au is less sure than the known error says. Those of linear gold(I) were 11 to 38% too small, and those of square-planar gold(III) up to 1.9 mm/s off, most of all where the measured one is near zero.", "At Zr, Ag1 and Ag2, a coarser mesh of k-points may change the gradient by up to a quarter, or by 0.04 × 10²¹ V/m² where it is small.", "Where the asymmetry is near 1, Vzz's sign and axis say little."]}, "run_times": {"this_property": ["r²SCAN single point with electric field gradients (7 atoms, 3,024 k-points): 92 s on 4 vCPUs (Intel Xeon).", "r²SCAN single point with electric field gradients on a coarser k-mesh as a check (7 atoms, 1,408 k-points): 67 s on 4 vCPUs (Intel Xeon).", "r²SCAN single point (7 atoms, 672 k-points): 34 s on 4 vCPUs (AMD EPYC).", "Together these used 13 vCPU-minutes."]}}